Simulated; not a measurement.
{"formula": "La2Co2SiC", "space_group": "Immm", "property": "electric field gradients and quadrupole couplings", "method": {"name": "r²SCAN", "program": "dft", "known_error": "In our tests on 74 crystals, none a known magnet or with a U, 83 quadrupole couplings lay typically 10% from the measured ones, but small ones can be far off, and in four salts with nearly degenerate d orbitals Fe's Mössbauer splittings were mostly 1.6 to 3 times too large."}, "notes": ["The gradients are for atoms at rest. Vzz is the tensor's principal value of largest size. A coupling is the size of eQVzz/h, for the isotope's tabulated quadrupole moment Q (Stone, IAEA, INDC(NDS)-0833, 2021).", "The gradients are those of the magnetic state, whose order, uneven filling of the orbitals or slight distortion can give a site a gradient or an asymmetry that the structure's symmetry forbids. Where it makes a site's atoms differ, the largest is given. An NQR line leaves out the hyperfine field of that order, which would split it.", "The remaining notes are on the crystal's structure and ground state.", "r²SCAN puts the magnetic metals Cr, Fe and Co too low in energy beside many of their compounds, so one that has been made can seem unstable, most of all where that element is among its competing phases.", "r²SCAN can give a metal moments that are too large, or that the real one lacks, and can choose the wrong order."], "caution": "Some of these results are doubtful; see the notes after them.", "values": {"sites": {"La": {"Vzz_1e21_V_per_m2": 13.6, "asymmetry": 0.81, "isotope": "139La", "quadrupole_coupling_size_MHz": 67.7, "highest_NQR_line_MHz": 13.5}, "Co": {"Vzz_1e21_V_per_m2": -4.01, "asymmetry": 0.73, "Vzz_axis": "along b (towards a neighbouring C)", "isotope": "59Co", "quadrupole_coupling_size_MHz": 40.7, "highest_NQR_line_MHz": 8.23}, "Si": {"Vzz_1e21_V_per_m2": -4.32, "asymmetry": 0.82}, "C": {"Vzz_1e21_V_per_m2": -3.06, "asymmetry": 0.08}}}, "structure": {"cell": {"a": 4.019, "b": 5.975, "c": 9.189}, "sites": [["La", "4i", 0, 0, 0.3102], ["Co", "4g", 0, 0.2035, 0], ["Si", "2b", 0, 0.5, 0.5], ["C", "2d", 0.5, 0, 0.5]], "relaxed_in": "r²SCAN", "starting_structure": "a guess, made by putting other elements into another crystal's structure, and relaxing or resizing it with learned potentials"}, "ground_state": {"method": "r²SCAN", "program": "dft", "energy_above_hull_meV_per_atom": 6, "magnetic_order": "antiferromagnetic"}, "notes_on_the_results": {"notes": ["By Löwdin's projections, Co's d orbitals hold 7.84 electrons, and dxy + dx²−y² − (dxz + dyz)/2 − dz² is +0.35, with z along the axis of Vzz. These counts move charge from anions to cations, so they compare only between sites with like neighbours, and to about 0.03 electron. A positive imbalance makes Vzz more positive, but uneven p orbitals, which aren't counted, often outweigh it.", "At La, Si and C, a coarser mesh of k-points may change the gradient by up to a quarter, or by 0.04 × 10²¹ V/m² where it is small.", "Where the asymmetry is near 1, Vzz's sign and axis say little."]}, "run_times": {"this_property": ["r²SCAN single point with electric field gradients, 2 runs (12 atoms, spin-polarised): 88 s (384 k-points) and 2.4 min (968 k-points) on 16 vCPUs (AMD EPYC).", "r²SCAN single point (12 atoms, 432 k-points, spin-polarised): 1.7 min on 16 vCPUs (AMD EPYC).", "Together these used 89 vCPU-minutes."]}}